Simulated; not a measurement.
{"formula": "GdNpPO", "space_group": "Pmc2_1", "property": "refractive index and optical absorption", "method": {"name": "r²SCAN by independent particles, moved to HSE06's gap, without excitons, local fields, phonons or spin–orbit coupling", "program": "dft", "known_error": "In our test on PbTe, whose gap spin–orbit coupling nearly closes, this method falsely made it a solar cell of 28% efficiency."}, "notes": ["Spin–orbit coupling, which is left out, splits a partly filled f shell, and may change the gap and this spectrum markedly.", "The onsets share the error of HSE06's gap. We have no test on such magnets, and in our tests on four magnetic dioxides of actinides HSE06 missed the measured gap by 0.3 eV on average.", "The remaining notes are on the crystal's structure and ground state.", "A partly filled 5f shell has several states in r²SCAN, and a calculation can end in one that is up to 0.1 eV per atom above the lowest, with another gap and another ranking of the magnetic orders.", "The ground state's moments on neptunium are the spins alone, without the orbital moments that spin–orbit coupling brings. The real moments on neptunium, and their order, may be quite different, or they may vanish.", "r²SCAN puts the filled 5f levels of neptunium too high and the empty ones too low, so the real gap may be much wider than r²SCAN's.", "The ground state's two gaps alone don't show whether spin–orbit coupling has inverted the bands.", "r²SCAN can choose the wrong magnetic order, or give one to a crystal that really has none."], "caution": "Some of these results are doubtful; see the notes after them.", "structure": {"cell": {"a": 4.194, "b": 7.749, "c": 5.779}, "sites": [["Gd", "2a", 0, 0.1221, 0], ["Np", "2b", 0.5, 0.298, 0.4539], ["P", "2b", 0.5, 0.3438, 0.9529], ["O", "2a", 0, 0.1691, 0.3929]], "relaxed_in": "r²SCAN", "starting_structure": "a calculated one from the Open Quantum Materials Database"}, "values": {"refractive_index_at_long_wavelengths": 4.21, "electronic_permittivity": 17.7, "refractive_index_at_589_nm": 2.51, "refractive_index_at_589_nm_by_polarisation": {"along a": 2.69, "along b": 2.23, "along c": 2.7}, "birefringence_at_long_wavelengths": 1.417, "birefringence_at_589_nm": 0.458, "abbe_number": null, "onset_of_direct_absorption_at_1_per_μm_eV": 0.55, "onset_above_band_gap_eV": 0.13, "onset_of_direct_absorption_at_10_per_μm_eV": 0.9, "direct_absorption_at_589_nm_per_μm": 37, "efficiency_of_an_ideal_solar_cell_0.5_μm_thick_by_direct_absorption_percent": 10.5}, "ground_state": {"method": "r²SCAN", "program": "dft", "energy_above_hull_meV_per_atom": 277, "magnetic_order": "antiferromagnetic"}, "notes_on_the_results": {"notes": ["Spin–orbit coupling takes much of r²SCAN's gap, so this spectrum, which lacks it, may be far from the real one.", "Every transition is moved up by 0.24 eV, which makes the least direct gap 0.43 eV, as in HSE06. That is also its band gap, to within 0.02 eV.", "The transition across r²SCAN's least direct gap is weak: its Kane energy 2|p|²/m is 0.07 eV, as a mean over polarisations (0.00 along a, 0.00 along b and 0.22 along c). The first transition at that point whose mean Kane energy is 1 eV or more lies 0.68 eV higher.", "Some polarisation reaches 1 per μm at 0.48 eV, and at 0.74 eV all of them do, a spread of 0.26 eV. By axis, it is first reached at 0.68 eV along a, 0.68 eV along b and 0.48 eV along c.", "Up to 7 eV, the mean ε₂, smoothed by 0.1 eV, has a peak of 21 at 1.1 eV.", "Light of 589 nm lies above the direct gap, so the index there is the real part of a complex one, which we haven't tested and which can change fast with the wavelength. The mean index doesn't rise from 656 nm to 486, where it is 2.75 and 2.49, so it has no Abbe number.", "Sunlight (AM1.5G) offers 66.8 mA/cm² above the band gap of 0.42 eV, of which a film 500 nm thick on a mirror, with no reflection at its front, absorbs 64.8. With only the radiative loss of a perfect absorber with that gap, a film's efficiency would be 10.5%. That is as uncertain as the absorption near the edge.", "The shift exceeds the gap that it corrects, so the strength of the absorption near the edge is uncertain. Where that absorption is strong, the index is uncertain too, even at long wavelengths. In a magnet one shift for all transitions is crude, and those within an ion's own shell, which colour many such crystals, are missing. Its magnetic order, with its orbitals, has less symmetry than the given structure, and so adds to any difference between polarisations. Domains, or warmth, would average that part out. With Np, spin–orbit coupling could lower the edge by anything from almost nothing to about 1.2 eV, and no value from this spectrum is corrected for that. If p, d or f levels of Np form a band edge, spin–orbit coupling mixes them, which can brighten a weak or forbidden transition, though not one that parity forbids, and can shrink the spread between polarisations. r²SCAN misplaces the f levels of Gd and Np, so the transitions from or to them are unreliable.", "The order of its spins splits polarisations that the given structure makes alike, so the spread of the onsets is unsure, and the birefringence may owe something to that order.", "The remaining notes are on the crystal's structure and ground state.", "In its magnetic order, a distortion shifts atoms by up to 0.02 Å, which is averaged out in the structure that is given."]}, "run_times": {"this_property": ["HSE06 single point with band energies, 3 runs (16 atoms, 24 k-points, bands at 5 k-points, spin-polarised): 12 to 19 min each on 16 vCPUs (Intel Xeon), summing to 44 min.", "PBEsol+U single point, 2 runs (16 atoms, 9 k-points, spin-polarised): 36 s to 2.0 min each on 4 vCPUs (Intel Xeon).", "PBEsol+U search for the lowest filling of the orbitals (16 atoms, 9 k-points, spin-polarised, light settings): 4.0 min on 4 vCPUs (Intel Xeon).", "r²SCAN single point with independent-particle optics, 2 runs (16 atoms, 120 k-points, spin-polarised): 3.2 min (1 k-point for the optics, 117 empty bands) and 80 min (166 empty bands, k·p interpolation between the k-points) on 16 vCPUs (Intel Xeon).", "Together these used 34 vCPU-hours."]}}